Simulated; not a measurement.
{"series": "Ions by the loss of Cl from SiFClX2, in the gas", "what_changes": "the ligand X", "about": "These values are gathered from the members' own records, and the series may have further members that aren't given here. A pair of members is compared in the methods that have both. The methods disagree on it if two put it in opposite orders, each by more than any stated margin, and it's otherwise too close to tell if one is within that margin. Signs are counted likewise. A percentage is null where the mean size is within the margin. Agreement between methods doesn't show that they're right.", "quantities": [{"quantity": "the threshold at 0 K of dissociative attachment, with the electron on what is lost, in eV", "methods_and_checks": ["A threshold is the least energy that an electron has to bring for the parts at rest, with no barrier or resonance calculated, and a negative one means that the step gives out energy. Single points in PySCF, in a triple-zeta basis with diffuse functions (quadruple zeta for CCSD(T)), on ωB97X-D3(BJ) structures, with a shared spin–orbit shift and, unless the value is vertical, zero-point energy. A member may never have been made. Each ion has the lowest form that any start reached. Other isomers weren't searched for, and may lie lower. Thresholds of attachment aren't checked against measurements."], "members": [{"member": "e⁻ + SiH2FCl → SiH2F + Cl⁻ (X = H)", "ωB97M-V": 1.37, "PBE0-D3(BJ)": 1.27, "r²SCAN-D4": 1.22, "B2GP-PLYP-D3(BJ)": 1.31, "CCSD(T)": 1.37}, {"member": "e⁻ + SiFClBr2 → SiFBr2 + Cl⁻ (X = Br)", "ωB97M-V": 1.16, "PBE0-D3(BJ)": 1.04, "r²SCAN-D4": 0.98, "B2GP-PLYP-D3(BJ)": 1.09, "CCSD(T)": 1.17}, {"member": "e⁻ + SiFClI2 → SiFI2 + Cl⁻ (X = I)", "ωB97M-V": 1.01, "PBE0-D3(BJ)": 0.9, "r²SCAN-D4": 0.84, "B2GP-PLYP-D3(BJ)": 0.95, "CCSD(T)": 1.01}], "agreement": {"margin": 0.05, "all methods": {"on_each_member's_sign": {"agree": 3, "disagree": 0}, "on_each_pair's_order": {"agree": 3, "disagree": 0}}, "PBE0-D3(BJ) against ωB97M-V": {"on_each_member's_sign": {"agree": 3, "disagree": 0}, "on_each_pair's_order": {"agree": 3, "disagree": 0}, "mean_difference": -0.11, "mean_absolute_difference_as_percent_of_the_mean_size": 9.3, "mean_absolute_difference_in_changes_between_members_as_percent_of_their_mean_size": 5.6}, "r²SCAN-D4 against ωB97M-V": {"on_each_member's_sign": {"agree": 3, "disagree": 0}, "on_each_pair's_order": {"agree": 3, "disagree": 0}, "mean_difference": -0.167, "mean_absolute_difference_as_percent_of_the_mean_size": 14.1, "mean_absolute_difference_in_changes_between_members_as_percent_of_their_mean_size": 8.3}, "B2GP-PLYP-D3(BJ) against ωB97M-V": {"on_each_member's_sign": {"agree": 3, "disagree": 0}, "on_each_pair's_order": {"agree": 3, "disagree": 0}, "mean_difference": -0.0633, "mean_absolute_difference_as_percent_of_the_mean_size": 5.4, "mean_absolute_difference_in_changes_between_members_as_percent_of_their_mean_size": 2.8}, "CCSD(T) against ωB97M-V": {"on_each_member's_sign": {"agree": 3, "disagree": 0}, "on_each_pair's_order": {"agree": 3, "disagree": 0}, "mean_difference": 0.00333, "mean_absolute_difference_as_percent_of_the_mean_size": 0.3, "mean_absolute_difference_in_changes_between_members_as_percent_of_their_mean_size": 2.8}}}, {"quantity": "the threshold at 0 K of dissociative ionisation, in eV", "methods_and_checks": ["A threshold is the least energy that an electron has to bring for the parts at rest, with no barrier or resonance calculated, and a negative one means that the step gives out energy. Single points in PySCF, in a triple-zeta basis with diffuse functions (quadruple zeta for CCSD(T)), on ωB97X-D3(BJ) structures, with a shared spin–orbit shift and, unless the value is vertical, zero-point energy. A member may never have been made. Each ion has the lowest form that any start reached. Other isomers weren't searched for, and may lie lower. The check that follows covers only the members that are marked as within it. On 16 measured thresholds of dissociative ionisation (of halomethanes, three hydrides and three carbonyls), ωB97M-V is off by a mean of 0.25 eV (2.1%), which passes the limit of 3% that was set beforehand, as do its trends."], "members": [{"member": "e⁻ + SiH2FCl → SiH2F⁺ + Cl + 2 e⁻ (X = H)", "ωB97M-V": 12.9, "PBE0-D3(BJ)": 12.98, "r²SCAN-D4": 13.06, "B2GP-PLYP-D3(BJ)": 12.85, "CCSD(T)": 12.93}, {"member": "e⁻ + SiFClBr2 → SiFBr2⁺ + Cl + 2 e⁻ (X = Br)", "ωB97M-V": 12.58, "PBE0-D3(BJ)": 12.57, "r²SCAN-D4": 12.59, "B2GP-PLYP-D3(BJ)": 12.49, "CCSD(T)": 12.58}, {"member": "e⁻ + SiFClI2 → SiFI2⁺ + Cl + 2 e⁻ (X = I)", "ωB97M-V": 12.12, "PBE0-D3(BJ)": 12.07, "r²SCAN-D4": 12.07, "B2GP-PLYP-D3(BJ)": 11.96, "CCSD(T)": 12.04}], "agreement": {"margin": 0.05, "all methods": {"on_each_member's_sign": {"agree": 3, "disagree": 0}, "on_each_pair's_order": {"agree": 3, "disagree": 0}}, "PBE0-D3(BJ) against ωB97M-V": {"on_each_member's_sign": {"agree": 3, "disagree": 0}, "on_each_pair's_order": {"agree": 3, "disagree": 0}, "mean_difference": 0.00667, "mean_absolute_difference_as_percent_of_the_mean_size": 0.4, "mean_absolute_difference_in_changes_between_members_as_percent_of_their_mean_size": 16.7}, "r²SCAN-D4 against ωB97M-V": {"on_each_member's_sign": {"agree": 3, "disagree": 0}, "on_each_pair's_order": {"agree": 3, "disagree": 0}, "mean_difference": 0.04, "mean_absolute_difference_as_percent_of_the_mean_size": 0.6, "mean_absolute_difference_in_changes_between_members_as_percent_of_their_mean_size": 26.9}, "B2GP-PLYP-D3(BJ) against ωB97M-V": {"on_each_member's_sign": {"agree": 3, "disagree": 0}, "on_each_pair's_order": {"agree": 3, "disagree": 0}, "mean_difference": -0.1, "mean_absolute_difference_as_percent_of_the_mean_size": 0.8, "mean_absolute_difference_in_changes_between_members_as_percent_of_their_mean_size": 14.1}, "CCSD(T) against ωB97M-V": {"on_each_member's_sign": {"agree": 3, "disagree": 0}, "on_each_pair's_order": {"agree": 3, "disagree": 0}, "mean_difference": -0.0167, "mean_absolute_difference_as_percent_of_the_mean_size": 0.3, "mean_absolute_difference_in_changes_between_members_as_percent_of_their_mean_size": 14.1}}}, {"quantity": "the threshold at 0 K of dissociative attachment, with the electron on what remains, in eV", "methods_and_checks": ["A threshold is the least energy that an electron has to bring for the parts at rest, with no barrier or resonance calculated, and a negative one means that the step gives out energy. Single points in PySCF, in a triple-zeta basis with diffuse functions (quadruple zeta for CCSD(T)), on ωB97X-D3(BJ) structures, with a shared spin–orbit shift and, unless the value is vertical, zero-point energy. A member may never have been made. Each ion has the lowest form that any start reached. Other isomers weren't searched for, and may lie lower. Thresholds of attachment aren't checked against measurements."], "members": [{"member": "e⁻ + SiH2FCl → SiH2F⁻ + Cl (X = H)", "ωB97M-V": 3.41, "PBE0-D3(BJ)": 3.41, "r²SCAN-D4": 3.48, "B2GP-PLYP-D3(BJ)": 3.48, "CCSD(T)": 3.43}, {"member": "e⁻ + SiFClBr2 → SiFBr2⁻ + Cl (X = Br)", "ωB97M-V": 1.66, "PBE0-D3(BJ)": 1.71, "r²SCAN-D4": 1.8, "B2GP-PLYP-D3(BJ)": 1.7, "CCSD(T)": 1.72}, {"member": "e⁻ + SiFClI2 → SiFI2⁻ + Cl (X = I)", "ωB97M-V": 1.37, "PBE0-D3(BJ)": 1.43, "r²SCAN-D4": 1.5, "B2GP-PLYP-D3(BJ)": 1.43, "CCSD(T)": 1.42}], "agreement": {"margin": 0.05, "all methods": {"on_each_member's_sign": {"agree": 3, "disagree": 0}, "on_each_pair's_order": {"agree": 3, "disagree": 0}}, "PBE0-D3(BJ) against ωB97M-V": {"on_each_member's_sign": {"agree": 3, "disagree": 0}, "on_each_pair's_order": {"agree": 3, "disagree": 0}, "mean_difference": 0.0367, "mean_absolute_difference_as_percent_of_the_mean_size": 1.7, "mean_absolute_difference_in_changes_between_members_as_percent_of_their_mean_size": 2.9}, "r²SCAN-D4 against ωB97M-V": {"on_each_member's_sign": {"agree": 3, "disagree": 0}, "on_each_pair's_order": {"agree": 3, "disagree": 0}, "mean_difference": 0.113, "mean_absolute_difference_as_percent_of_the_mean_size": 5.3, "mean_absolute_difference_in_changes_between_members_as_percent_of_their_mean_size": 3.4}, "B2GP-PLYP-D3(BJ) against ωB97M-V": {"on_each_member's_sign": {"agree": 3, "disagree": 0}, "on_each_pair's_order": {"agree": 3, "disagree": 0}, "mean_difference": 0.0567, "mean_absolute_difference_as_percent_of_the_mean_size": 2.6, "mean_absolute_difference_in_changes_between_members_as_percent_of_their_mean_size": 1.5}, "CCSD(T) against ωB97M-V": {"on_each_member's_sign": {"agree": 3, "disagree": 0}, "on_each_pair's_order": {"agree": 3, "disagree": 0}, "mean_difference": 0.0433, "mean_absolute_difference_as_percent_of_the_mean_size": 2.0, "mean_absolute_difference_in_changes_between_members_as_percent_of_their_mean_size": 2.0}}}]}